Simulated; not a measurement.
{"formula": "Ta4Ir5Ga", "space_group": "Pmmm", "property": "Bader charges", "method": {"name": "r²SCAN, with Bader's analysis of the density", "program": "our DFT code", "known_error": "In our tests on over 100 crystals, our DFT code's and VASP's mean charges of an element differed by 0.01 e in the median, and by about 0.3 e at most, in perchlorates, where our DFT code's match a calculation with all the electrons."}, "notes": ["Sites are numbered by element in the order of the structure's list, and are given only where an element's atoms differ by 0.05 e or more.", "A Bader charge is not an oxidation state: in a salt it's usually smaller, and in an alloy it also counts how the atoms share the space.", "Our own script averages the atoms' charges, and gives any maximum of the density on a bond between two like atoms of a non-metal or metalloid to those atoms.", "Electrons between the atoms, as in an electride, count as an atom's unless the density has a maximum there.", "The values leave out spin–orbit coupling."], "values": {"mean_charges_e": {"Ta": 1.37, "Ir": -1.21, "Ga": 0.57}, "charges_of_unlike_sites_e": {"Ta1": 1.32, "Ta2": 1.42, "Ir1": -1.33, "Ir2": -1.32, "Ir3": -1.04}, "mean_basin_volumes_Å3": {"Ta": 12.6, "Ir": 18.7, "Ga": 11.5}}, "structure": {"cell": {"a": 2.861, "b": 3.777, "c": 14.381}, "sites": [["Ta", "2q", 0, 0, 0.0998], ["Ta", "2q", 0, 0, 0.3042], ["Ir", "1f", 0.5, 0.5, 0], ["Ir", "2t", 0.5, 0.5, 0.2013], ["Ir", "2t", 0.5, 0.5, 0.4041], ["Ga", "1c", 0, 0, 0.5]], "relaxed_in": "r²SCAN", "starting_structure": "a calculated one from the Alexandria database"}, "ground_state": {"method": "r²SCAN", "program": "our DFT code", "energy_above_hull_meV_per_atom": 56, "magnetic_order": "none"}, "run_times": {"this_property": ["Our DFT code, r²SCAN single point with Bader charges (10 atoms, 594 k-points): 46 s on 4 vCPUs (AMD EPYC)."]}}